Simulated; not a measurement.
{"formula": "Ca5CuGa4", "space_group": "P4/mmm", "property": "relaxed structure and formation energy", "method": {"name": "r²SCAN", "program": "dft", "known_error": "On alloys and other crystals with few anions or none in our tests, it missed measured formation enthalpies by 0.05 eV per atom and volumes by 1.5% on average. Its competing phases and elements may have used any of our builds. Put on one zero, their energies agreed within 0.13 meV per atom in nine of ten, but about one magnetic run in fifty ended in another state."}, "notes": ["A learned potential took the relaxation's first steps, and DFT finished it. No distortion of lower symmetry was looked for, except any that an order of spins or orbitals brings, so the crystal may be unstable against one.", "The hull is built from a list of measured and predicted phases of these elements, in the same method. Most of those were relaxed by a learned potential and then loosely by DFT, which in a few left the potential's cell as it was.", "In our tests the cohesive energies of 22 transition metals missed by 0.4 eV per atom on average, and a compound carries its elements' errors in proportion.", "The states at the Fermi level are averaged over about 0.1 eV.", "A label such as Ca1 counts that element's sites, in the structure's order.", "The formation energy is relative to fcc Ca, fcc Cu and α-Ga.", "Our list of phases has no other structure of this formula, so none was compared."], "values": {"formation_energy_eV_per_atom": -0.378, "energy_above_hull_meV_per_atom": 86, "cohesive_energy_eV_per_atom": 2.94, "band_gap_eV": 0.0, "states_at_fermi_level_per_eV_per_atom": 0.47, "unenhanced_sommerfeld_coefficient_mJ_per_K2_per_mol_of_atoms": 1.11, "density_g_per_cm3": 3.78, "volume_Å3_per_atom": 23.85, "magnetic_order": "none", "dimensions_of_bonding": 3, "is_polar": false, "nearest_neighbours_Å": {"Ca–Cu": 3.11, "Ca–Ga": 3.13}, "neighbours": {"Ca1": "8 Ga at 3.17 Å and 6 Ca (4 at 3.63 and 2 at 3.65 Å)", "Ca2": "8 Ga (4 at 3.13 and 4 at 3.14 Å) and 6 Ca (4 at 3.63, 1 at 3.65 and 1 at 3.66 Å)", "Ca3": "4 Cu at 3.11 Å, 4 Ga at 3.16 Å and 6 Ca (1 at 3.50, 4 at 3.63 and 1 at 3.66 Å)", "Cu": "8 Ca at 3.11 Å [cube]", "Ga1": "8 Ca (4 at 3.13 and 4 at 3.17 Å)", "Ga2": "8 Ca (4 at 3.14 and 4 at 3.16 Å)"}, "shortest_distances_of_other_pairs_Å": {"Cu–Ga": 3.59, "Ga–Ga": 3.6, "Cu–Cu": 3.63}, "lowest_mixture_of_other_formulas": [{"formula": "Ca8Ga7", "space_group": "P2_13", "share_of_atoms": 0.75, "formation_energy_eV_per_atom": -0.519, "structure_is_by_analogy": true}, {"formula": "Ca2Cu2Ga", "space_group": "Immm", "share_of_atoms": 0.25, "formation_energy_eV_per_atom": -0.297, "structure_is_from": "the Materials Project"}], "energy_above_that_mixture_meV_per_atom": 86}, "structure": {"cell": {"a": 3.628, "c": 18.119}, "sites": [["Ca", "1a", 0, 0, 0], ["Ca", "2g", 0, 0, 0.2017], ["Ca", "2g", 0, 0, 0.4034], ["Cu", "1d", 0.5, 0.5, 0.5], ["Ga", "2h", 0.5, 0.5, 0.1028], ["Ga", "2h", 0.5, 0.5, 0.3016]], "relaxed_in": "r²SCAN", "before_relaxation": {"source": "a calculated one from the Alexandria database", "space_group": "P4/mmm", "cell": {"a": 3.678, "c": 18.063}, "sites": [["Ca", "1a", 0, 0, 0], ["Ca", "2g", 0, 0, 0.2015], ["Ca", "2g", 0, 0, 0.4026], ["Cu", "1d", 0.5, 0.5, 0.5], ["Ga", "2h", 0.5, 0.5, 0.1027], ["Ga", "2h", 0.5, 0.5, 0.3006]]}}, "notes_on_the_results": {"notes": ["No moments survive from a start with parallel spins."]}, "run_times": {"relaxation_and_ground_state": ["The learned potential PET-MAD, first guess at the structure, which DFT may not use (10 atoms): 12 s on 4 vCPUs (AMD EPYC).", "r²SCAN single point, 4 runs (10 atoms): from 12 s (128 k-points, light settings) to 23 s (392 k-points) on 4 vCPUs (AMD EPYC), summing to 73 s.", "r²SCAN relaxation (10 atoms, 162 k-points, 5 steps): 12 s on 16 vCPUs (AMD EPYC).", "r²SCAN single point with band energies (10 atoms, 256 k-points, bands at 124 k-points): 13 s on 16 vCPUs (AMD EPYC).", "Together these used 12 vCPU-minutes."]}}